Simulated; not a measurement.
{"series": "A radical breaks one of a surface atom's bonds (the etchant: F; the surface: Si₀.₅Ge₀.₅(100)-(2×1), with one F on each dimer atom; the site: 2; the atom's end groups: F; the atom's bonds to the solid: 3; the atom that the radical attacks: the reacting one; the kind of bond: one to the solid)", "what_changes": "the bond", "about": "These values are gathered from the members' own records, and the series may have further members that aren't given here. A pair of members is compared in the methods that have both. The methods disagree on it if two put it in opposite orders, each by more than any stated margin, and it's otherwise too close to tell if one is within that margin. Signs are counted likewise. A percentage is null where the mean size is within the margin. Agreement between methods doesn't show that they're right.", "quantities": [{"quantity": "the reaction energy, in eV", "methods_and_checks": [{"for": ["to *Ge (a back bond)", "to *GeF (a dimer bond)"], "about": "Plane-wave PAW DFT on slabs in the DFT code, with no zero-point terms. A learned potential proposed the structures, r²SCAN+rVV10 converged them, and any other method is a single point on those. For five abstractions of H from silanes and germane by H or Br atoms in the gas, whose measured activation energies are 0.03 to 0.22 eV, r²SCAN+rVV10 and HSE06-D3(BJ) gave no barrier, and CCSD(T) on r²SCAN+rVV10's paths was 67% too low, so all missed our mark. The highest step of one atom's removal didn't predict the measured activation energies of eight whole etches of Si and SiO₂, and missed our mark. Three of those, all by halogens or their atoms, had a stage for which no path to a stable product was found, and the other five were off by 0.8 eV on average (about 80%). RPBE has no dispersion term, so can put a state that dispersion binds, as it does a large adsorbed molecule, far too high. The methods' agreement is therefore also counted without it. A value “on a cluster” is a hybrid's on the slab, corrected to the named method on a cluster that is cut from it, and so isn't independent of that hybrid's."}, {"for": ["to *Si (a back bond)"], "about": "Plane-wave PAW DFT on slabs in the DFT code, with no zero-point terms. A learned potential proposed the structures, r²SCAN+rVV10 converged them, and any other method is a single point on those. For five abstractions of H from silanes and germane by H or Br atoms in the gas, whose measured activation energies are 0.03 to 0.22 eV, r²SCAN+rVV10 and HSE06-D3(BJ) gave no barrier, and CCSD(T) on r²SCAN+rVV10's paths was 67% too low, so all missed our mark. The highest step of one atom's removal didn't predict the measured activation energies of eight whole etches of Si and SiO₂, and missed our mark. Three of those, all by halogens or their atoms, had a stage for which no path to a stable product was found, and the other five were off by 0.8 eV on average (about 80%). RPBE has no dispersion term, so can put a state that dispersion binds, as it does a large adsorbed molecule, far too high. The methods' agreement is therefore also counted without it."}], "members": [{"member": "to *Ge (a back bond)", "note": "Its own record lists a doubt.", "r²SCAN+rVV10": -3.85, "HSE06-D3(BJ)": -3.56, "rev-vdW-DF2": -4.03, "RPBE": -3.49, "ωB97M-V on a cluster": -3.74}, {"member": "to *GeF (a dimer bond)", "note": "Its own record lists a doubt.", "r²SCAN+rVV10": -4.57, "HSE06-D3(BJ)": -4.27, "rev-vdW-DF2": -4.7, "RPBE": -4.01, "ωB97M-V on a cluster": -4.5}, {"member": "to *Si (a back bond)", "note": "Its own record lists a doubt. One of its states has partly filled levels, and so no true spin state. It's to the lowest product found. The path's own is -3.73 eV in r²SCAN+rVV10. r²SCAN+rVV10 chose that product, and in rev-vdW-DF2 and RPBE the record's other one is lower.", "r²SCAN+rVV10": -3.79, "HSE06-D3(BJ)": -3.53, "rev-vdW-DF2": -3.9, "RPBE": -3.42}], "agreement": {"margin": 0.03, "all methods but RPBE and ωB97M-V on a cluster": {"on_each_member's_sign": {"agree": 3, "disagree": 0}, "on_each_pair's_order": {"agree": 2, "disagree": 0, "too_close_to_tell": 1}}, "all methods": {"on_each_member's_sign": {"agree": 3, "disagree": 0}, "on_each_pair's_order": {"agree": 2, "disagree": 0, "too_close_to_tell": 1}}, "HSE06-D3(BJ) against r²SCAN+rVV10": {"on_each_member's_sign": {"agree": 3, "disagree": 0}, "on_each_pair's_order": {"agree": 2, "disagree": 0, "too_close_to_tell": 1}, "mean_difference": 0.283, "mean_absolute_difference_as_percent_of_the_mean_size": 7.0, "mean_absolute_difference_in_changes_between_members_as_percent_of_their_mean_size": 5.1}, "rev-vdW-DF2 against r²SCAN+rVV10": {"on_each_member's_sign": {"agree": 3, "disagree": 0}, "on_each_pair's_order": {"agree": 3, "disagree": 0}, "mean_difference": -0.14, "mean_absolute_difference_as_percent_of_the_mean_size": 3.4, "mean_absolute_difference_in_changes_between_members_as_percent_of_their_mean_size": 9.0}, "RPBE against r²SCAN+rVV10": {"on_each_member's_sign": {"agree": 3, "disagree": 0}, "on_each_pair's_order": {"agree": 3, "disagree": 0}, "mean_difference": 0.43, "mean_absolute_difference_as_percent_of_the_mean_size": 10.6, "mean_absolute_difference_in_changes_between_members_as_percent_of_their_mean_size": 25.6}, "ωB97M-V on a cluster against r²SCAN+rVV10": {"on_each_member's_sign": {"agree": 2, "disagree": 0}, "on_each_pair's_order": {"agree": 1, "disagree": 0}, "mean_difference": 0.09, "mean_absolute_difference_as_percent_of_the_mean_size": 2.1, "mean_absolute_difference_in_changes_between_members_as_percent_of_their_mean_size": 5.6}}}]}